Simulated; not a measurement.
{"material": "Bi(0001) on C(110) (diamond structure)", "family": "metal films on covalent crystals", "design": {"metal": "Bi(0001)", "substrate": "diamond(110)"}, "interface": "Bi(0001) on C(110) (diamond structure)", "metal_structure": "α-arsenic", "model": "A clean film on a clean face, at 0 K. It is strained to a common cell with at least six of its atoms to a layer, and never to a smaller one or a multiple of that, even where the two lattices match, so it usually meets the face at many different sites. The work of adhesion is the work to part them, or twice the metal's surface energy if that is less. The contact angle follows from it by the Young–Dupré equation.", "method": "r²SCAN+rVV10 with PAW at 450 eV, in the DFT code. The learned potential PET-MAD searched for the face's reconstruction and the film's placing, and DFT relaxed the lowest that it found, with the ceramic's lower half held and the film's outer layers rigid. There is no dipole correction. Each material's crystal and surface energy, and an insulator's band edges, were calculated once beforehand, and aren't among this design's timed runs.", "check_against_measurements": {"summary": "This method failed its check. The work of adhesion was compared with published wetting, mostly read at second hand. Nearly all is of liquid drops, whose works were divided by 0.78, the median ratio of the liquids' measured tensions to the calculated surface energies. On 27 pairs, changes were 0.65 J/m² off, where 0.45 was allowed and predicting none gives 0.61, and the values were 0.7 J/m² too high on average, perhaps because the measured faces were oxidised. Changes of metal on one crystal were 0.44 off, against 0.70, and changes of crystal 0.92, against 0.36. The angle was not scored, and the height and the barrier are unchecked. Only six of the listed crystals were compared, and no film of Sb, Bi or a compound.", "properties": {}}, "warnings": ["There is no spin–orbit coupling, which weakens the bonds of metallic bismuth, and lowers the conduction edge of a compound of lead or bismuth."], "caution": "Some of these results are doubtful; see the notes after them.", "work_of_adhesion_J_per_m2": 0.62, "work_to_part_J_per_m2": 1.86, "work_to_part_before_sides_relax_J_per_m2": 4.69, "work_to_part_by_PET_MAD_J_per_m2": 1.77, "given_back_as_sides_relax_J_per_m2": {"film": 1.67, "ceramic": 1.16}, "contact_angle_degrees": 0, "metal_surface_energy_J_per_m2": 0.31, "ceramic_surface_energy_mean_of_both_faces_J_per_m2": 5.98, "first_layer_above_highest_ceramic_atom_angstrom": 1.62, "first_layer_to_nearest_ceramic_atom": {"Bi–C": {"least_angstrom": 2.26, "mean_angstrom": 2.28, "film_atoms": 8, "film_atoms_near_the_least": 8, "near_means_within_angstrom": 0.35}}, "in_the_top_angstrom_of_a_cell_of_the_bare_face": "4 C", "area_angstrom2": 143.2, "film_principal_strains": [0.0336, -0.0212], "angle_as_laid_between_film_shortest_in_plane_bond_and_face_shortest_repeat_degrees": 15.8, "k_mesh": [2, 2, 1], "electron_barrier_with_HSE06_edges_eV": 4.12, "ceramic_HSE06_gap_on_its_mesh_eV": 5.34, "barrier_range_over_the_middle_atoms_eV": 0.3, "barrier_definition": "The bulk's HSE06 conduction edge, lined up on the electrostatic potential at the slab's middle atoms, less the slab's r²SCAN+rVV10 Fermi level. The range is the span of those atoms' line-ups. That span is between single sites of a thin, relaxed slab, and isn't the mean's error. In 173 test designs the innermost atoms alone moved the mean by at most about 0.25 eV.", "bulk_HSE06_and_r2SCAN_edges_seconds_on_16_CPUs": 7, "crystals": ["Bi is indexed in R-3m, with a = 4.521 Å, c = 12.034 Å, as DFT relaxed it. It started from the Crystallography Open Database's entry 9009658, which PET-MAD relaxed first."], "structure_relaxed_by_PET_MAD": {"cell_angstrom": [[5.032, 10.674, 0.0], [-10.064, 7.116, 0.0], [0.0, 0.0, 31.511]], "elements": ["C", "C", "C", "C", "C", "C", "C", "C", "C", "C", "C", "C", "C", "C", "C", "C", "C", "C", "C", "C", "C", "C", "C", "C", "C", "C", "C", "C", "C", "C", "C", "C", "C", "C", "C", "C", "C", "C", "C", "C", "C", "C", "C", "C", "C", "C", "C", "C", "C", "C", "C", "C", "C", "C", "C", "C", "C", "C", "C", "C", "C", "C", "C", "C", "C", "C", "C", "C", "C", "C", "C", "C", "C", "C", "C", "C", "C", "C", "C", "C", "C", "C", "C", "C", "C", "C", "C", "C", "C", "C", "C", "C", "C", "C", "C", "C", "C", "C", "C", "C", "C", "C", "C", "C", "C", "C", "C", "C", "C", "C", "C", "C", "C", "C", "C", "C", "C", "C", "C", "C", "C", "C", "C", "C", "C", "C", "C", "C", "C", "C", "C", "C", "C", "C", "C", "C", "C", "C", "C", "C", "C", "C", "C", "C", "C", "C", "C", "C", "C", "C", "C", "C", "C", "C", "C", "C", "C", "C", "C", "C", "C", "C", "C", "C", "C", "C", "C", "C", "C", "C", "C", "C", "C", "C", "C", "C", "C", "C", "C", "C", "C", "C", "C", "C", "C", "C", "C", "C", "C", "C", "C", "C", "C", "C", "C", "C", "C", "C", "C", "C", "C", "C", "C", "C", "C", "C", "C", "C", "C", "C", "C", "C", "C", "C", "C", "C", "C", "C", "C", "C", "C", "C", "C", "C", "Bi", "Bi", "Bi", "Bi", "Bi", "Bi", "Bi", "Bi", "Bi", "Bi", "Bi", "Bi", "Bi", "Bi", "Bi", "Bi", "Bi", "Bi", "Bi", "Bi", "Bi", "Bi", "Bi", "Bi", "Bi", "Bi", "Bi", "Bi", "Bi", "Bi", "Bi", "Bi", "Bi", "Bi", "Bi", "Bi", "Bi", "Bi", "Bi", "Bi", "Bi", "Bi", "Bi", "Bi", "Bi", "Bi", "Bi", "Bi"], "positions_angstrom": [[-1.258, 6.333, 5.503], [-1.258, 9.891, 5.503], [-1.258, 13.449, 5.503], [-6.29, 6.333, 5.503], [-6.29, 9.891, 5.503], [-6.29, 13.449, 5.503], [3.774, 9.891, 5.503], [-1.258, 2.775, 5.503], [-3.774, 6.333, 5.503], [-3.774, 9.891, 5.503], [-3.774, 13.449, 5.503], [-8.805, 6.333, 5.503], [1.258, 2.775, 5.503], [1.258, 6.333, 5.503], [1.258, 9.891, 5.503], [-3.774, 2.775, 5.503], [-2.516, 3.453, 5.5], [-2.516, 7.011, 5.5], [-2.516, 10.569, 5.5], [-2.516, 14.127, 5.5], [-7.547, 7.011, 5.5], [-7.547, 10.569, 5.5], [2.516, 7.011, 5.5], [2.516, 10.569, 5.5], [0.0, 14.127, 5.5], [-5.032, 7.011, 5.5], [-5.032, 10.569, 5.5], [-5.032, 14.127, 5.5], [-5.032, 17.685, 5.5], [0.0, 3.453, 5.5], [0.0, 7.011, 5.5], [0.0, 10.569, 5.5], [-5.032, 4.481, 6.558], [-5.032, 8.039, 6.558], [-5.032, 11.598, 6.558], [-5.032, 15.156, 6.558], [0.0, 0.923, 6.558], [0.0, 4.481, 6.558], [0.0, 8.039, 6.558], [0.0, 11.598, 6.558], [-2.516, 4.481, 6.558], [-2.516, 8.039, 6.558], [-2.516, 11.598, 6.558], [-2.516, 15.156, 6.558], [-7.548, 8.039, 6.558], [-7.548, 11.598, 6.558], [2.516, 8.039, 6.558], [2.516, 11.598, 6.558], [-1.258, 5.303, 6.558], [-1.258, 8.861, 6.558], [-1.258, 12.419, 6.558], [-6.29, 5.303, 6.558], [-6.29, 8.861, 6.558], [-6.29, 12.419, 6.558], [3.774, 8.861, 6.558], [-1.258, 1.745, 6.558], [-3.774, 5.303, 6.558], [-3.774, 8.861, 6.558], [-3.774, 12.419, 6.558], [-3.774, 15.977, 6.558], [-8.805, 8.861, 6.558], [1.258, 5.303, 6.558], [1.258, 8.861, 6.558], [1.258, 12.419, 6.558], [-1.258, 6.23, 7.852], [-1.258, 9.788, 7.852], [-1.258, 13.346, 7.852], [-6.29, 6.23, 7.852], [-6.29, 9.788, 7.852], [-6.29, 13.346, 7.852], [3.774, 9.788, 7.852], [-1.258, 2.672, 7.852], [-3.774, 6.23, 7.852], [-3.774, 9.788, 7.852], [-3.774, 13.346, 7.852], [-8.806, 6.23, 7.852], [1.258, 2.672, 7.852], [1.258, 6.23, 7.852], [1.258, 9.788, 7.852], [-3.774, 2.672, 7.852], [-2.516, 3.555, 7.852], [-2.516, 7.113, 7.852], [-2.516, 10.671, 7.852], [-2.516, 14.229, 7.852], [-7.548, 7.113, 7.852], [-7.548, 10.671, 7.852], [2.516, 7.113, 7.852], [2.516, 10.671, 7.852], [0.0, 14.229, 7.852], [-5.032, 7.113, 7.852], [-5.032, 10.671, 7.852], [-5.032, 14.229, 7.852], [-5.032, 17.787, 7.852], [0.0, 3.555, 7.852], [0.0, 7.113, 7.852], [0.0, 10.671, 7.852], [-5.032, 4.448, 9.108], [-5.032, 8.006, 9.108], [-5.032, 11.564, 9.108], [-5.032, 15.122, 9.108], [0.0, 0.89, 9.108], [-0.0, 4.448, 9.108], [0.0, 8.006, 9.108], [0.0, 11.564, 9.108], [-2.516, 4.448, 9.108], [-2.516, 8.006, 9.108], [-2.516, 11.564, 9.108], [-2.516, 15.122, 9.108], [-7.548, 8.006, 9.108], [-7.548, 11.564, 9.108], [2.516, 8.006, 9.108], [2.516, 11.564, 9.108], [-3.774, 5.337, 9.108], [-3.774, 8.895, 9.108], [-3.774, 12.453, 9.108], [-3.774, 16.011, 9.108], [-8.806, 8.895, 9.108], [1.258, 5.337, 9.108], [1.258, 8.895, 9.108], [1.258, 12.453, 9.108], [-1.258, 5.337, 9.108], [-1.258, 8.895, 9.108], [-1.258, 12.453, 9.108], [-6.29, 5.337, 9.108], [-6.29, 8.895, 9.108], [-6.29, 12.453, 9.108], [3.774, 8.895, 9.108], [-1.258, 1.779, 9.108], [-1.255, 6.226, 10.362], [-1.262, 9.783, 10.36], [-1.257, 13.342, 10.37], [-6.29, 6.229, 10.374], [-6.287, 9.785, 10.366], [-6.295, 13.347, 10.365], [3.773, 9.788, 10.375], [-1.256, 2.671, 10.374], [-3.777, 6.23, 10.365], [-3.775, 9.784, 10.378], [-3.771, 13.345, 10.372], [-8.807, 6.228, 10.365], [1.256, 2.672, 10.372], [1.258, 6.224, 10.378], [1.259, 9.789, 10.374], [-3.779, 2.667, 10.362], [-2.52, 3.557, 10.364], [-2.52, 7.113, 10.37], [-2.516, 10.67, 10.374], [-2.512, 14.229, 10.362], [-7.55, 7.118, 10.364], [-7.549, 10.673, 10.377], [2.512, 7.119, 10.373], [2.519, 10.675, 10.363], [-0.001, 14.233, 10.374], [-5.03, 7.114, 10.368], [-5.031, 10.675, 10.361], [-5.034, 14.23, 10.371], [-5.033, 17.793, 10.38], [0.002, 3.555, 10.37], [0.004, 7.115, 10.365], [-0.003, 10.67, 10.372], [-5.027, 4.458, 11.654], [-5.035, 7.998, 11.633], [-5.035, 11.585, 11.614], [-5.036, 15.155, 11.655], [0.004, 0.898, 11.668], [-0.002, 4.438, 11.636], [-0.003, 8.029, 11.618], [-0.006, 11.562, 11.643], [-2.524, 4.472, 11.614], [-2.515, 8.006, 11.642], [-2.516, 11.558, 11.651], [-2.511, 15.127, 11.61], [-7.552, 8.031, 11.621], [-7.542, 11.566, 11.663], [2.509, 8.014, 11.647], [2.517, 11.58, 11.611], [-3.773, 5.348, 11.625], [-3.779, 8.89, 11.66], [-3.769, 12.423, 11.65], [-3.769, 15.993, 11.619], [-8.803, 8.903, 11.638], [1.251, 5.327, 11.664], [1.253, 8.902, 11.652], [1.256, 12.428, 11.618], [-1.254, 5.31, 11.618], [-1.263, 8.878, 11.603], [-1.255, 12.45, 11.637], [-6.296, 5.335, 11.653], [-6.283, 8.874, 11.622], [-6.294, 12.448, 11.613], [3.772, 8.9, 11.653], [-1.264, 1.782, 11.655], [-1.238, 6.227, 12.804], [-1.263, 9.759, 12.819], [-1.256, 13.38, 12.877], [-6.337, 6.277, 12.895], [-6.255, 9.795, 12.828], [-6.282, 13.374, 12.846], [3.76, 9.841, 12.887], [-1.298, 2.732, 12.892], [-3.767, 6.26, 12.88], [-3.809, 9.852, 12.912], [-3.791, 13.43, 12.791], [-8.777, 6.229, 12.823], [1.271, 2.707, 12.894], [1.225, 6.283, 12.895], [1.27, 9.846, 12.893], [-3.753, 2.669, 12.811], [-2.552, 3.559, 12.818], [-2.476, 7.06, 12.879], [-2.498, 10.622, 12.897], [-2.525, 14.207, 12.841], [-7.573, 7.118, 12.819], [-7.506, 10.62, 12.9], [2.511, 7.076, 12.878], [2.514, 10.683, 12.826], [0.038, 14.18, 12.887], [-5.042, 7.077, 12.888], [-5.053, 10.683, 12.811], [-5.016, 14.136, 12.772], [-5.005, 17.724, 12.91], [-0.007, 3.521, 12.893], [-0.032, 7.105, 12.819], [-0.028, 10.622, 12.89], [-1.358, 11.842, 14.609], [-2.662, 15.686, 14.593], [-7.413, 15.735, 14.648], [0.031, 19.28, 14.609], [-3.764, 18.962, 14.639], [2.493, 12.193, 14.635], [-1.048, 22.582, 14.611], [-4.994, 22.831, 14.662], [1.116, 10.111, 17.668], [1.247, 15.407, 14.603], [-5.98, 17.488, 17.395], [3.809, 18.928, 14.6], [-3.226, 21.278, 17.274], [-6.108, 20.838, 17.662], [-5.391, 14.28, 17.118], [-3.319, 24.595, 17.46], [0.997, 8.185, 20.387], [-0.261, 12.633, 20.387], [-4.664, 13.967, 20.387], [2.884, 15.746, 20.387], [-1.519, 17.08, 20.387], [-5.922, 18.415, 20.387], [1.626, 20.194, 20.387], [-2.777, 21.528, 20.387], [-0.89, 10.113, 22.0], [-2.148, 14.56, 22.0], [-6.551, 15.894, 22.0], [0.997, 17.673, 22.0], [-3.406, 19.008, 22.0], [2.255, 13.226, 22.0], [-0.261, 22.121, 22.0], [-4.664, 23.455, 22.0], [1.626, 10.706, 24.398], [0.368, 15.153, 24.398], [-4.035, 16.487, 24.398], [3.513, 18.266, 24.398], [-0.89, 19.601, 24.398], [-5.293, 20.935, 24.398], [-2.777, 12.04, 24.398], [-2.148, 24.048, 24.398], [0.997, 8.185, 26.011], [-0.261, 12.633, 26.011], [-4.664, 13.967, 26.011], [2.884, 15.746, 26.011], [-1.519, 17.08, 26.011], [-5.922, 18.415, 26.011], [1.626, 20.194, 26.011], [-2.777, 21.528, 26.011]]}, "structure_relaxed_by_DFT": {"cell_angstrom": [[5.032, 10.674, 0.0], [-10.064, 7.116, 0.0], [0.0, 0.0, 31.511]], "elements": ["C", "C", "C", "C", "C", "C", "C", "C", "C", "C", "C", "C", "C", "C", "C", "C", "C", "C", "C", "C", "C", "C", "C", "C", "C", "C", "C", "C", "C", "C", "C", "C", "C", "C", "C", "C", "C", "C", "C", "C", "C", "C", "C", "C", "C", "C", "C", "C", "C", "C", "C", "C", "C", "C", "C", "C", "C", "C", "C", "C", "C", "C", "C", "C", "C", "C", "C", "C", "C", "C", "C", "C", "C", "C", "C", "C", "C", "C", "C", "C", "C", "C", "C", "C", "C", "C", "C", "C", "C", "C", "C", "C", "C", "C", "C", "C", "C", "C", "C", "C", "C", "C", "C", "C", "C", "C", "C", "C", "C", "C", "C", "C", "C", "C", "C", "C", "C", "C", "C", "C", "C", "C", "C", "C", "C", "C", "C", "C", "C", "C", "C", "C", "C", "C", "C", "C", "C", "C", "C", "C", "C", "C", "C", "C", "C", "C", "C", "C", "C", "C", "C", "C", "C", "C", "C", "C", "C", "C", "C", "C", "C", "C", "C", "C", "C", "C", "C", "C", "C", "C", "C", "C", "C", "C", "C", "C", "C", "C", "C", "C", "C", "C", "C", "C", "C", "C", "C", "C", "C", "C", "C", "C", "C", "C", "C", "C", "C", "C", "C", "C", "C", "C", "C", "C", "C", "C", "C", "C", "C", "C", "C", "C", "C", "C", "C", "C", "C", "C", "C", "C", "C", "C", "C", "C", "Bi", "Bi", "Bi", "Bi", "Bi", "Bi", "Bi", "Bi", "Bi", "Bi", "Bi", "Bi", "Bi", "Bi", "Bi", "Bi", "Bi", "Bi", "Bi", "Bi", "Bi", "Bi", "Bi", "Bi", "Bi", "Bi", "Bi", "Bi", "Bi", "Bi", "Bi", "Bi", "Bi", "Bi", "Bi", "Bi", "Bi", "Bi", "Bi", "Bi", "Bi", "Bi", "Bi", "Bi", "Bi", "Bi", "Bi", "Bi"], "positions_angstrom": [[-1.258, 6.333, 5.503], [-1.258, 9.891, 5.503], [-1.258, 13.449, 5.503], [-6.29, 6.333, 5.503], [-6.29, 9.891, 5.503], [-6.29, 13.449, 5.503], [3.774, 9.891, 5.503], [-1.258, 2.775, 5.503], [-3.774, 6.333, 5.503], [-3.774, 9.891, 5.503], [-3.774, 13.449, 5.503], [-8.805, 6.333, 5.503], [1.258, 2.775, 5.503], [1.258, 6.333, 5.503], [1.258, 9.891, 5.503], [-3.774, 2.775, 5.503], [-2.516, 3.453, 5.5], [-2.516, 7.011, 5.5], [-2.516, 10.569, 5.5], [-2.516, 14.127, 5.5], [-7.547, 7.011, 5.5], [-7.547, 10.569, 5.5], [2.516, 7.011, 5.5], [2.516, 10.569, 5.5], [0.0, 14.127, 5.5], [-5.032, 7.011, 5.5], [-5.032, 10.569, 5.5], [-5.032, 14.127, 5.5], [-5.032, 17.685, 5.5], [0.0, 3.453, 5.5], [0.0, 7.011, 5.5], [0.0, 10.569, 5.5], [-5.032, 4.481, 6.558], [-5.032, 8.039, 6.558], [-5.032, 11.598, 6.558], [-5.032, 15.156, 6.558], [0.0, 0.923, 6.558], [0.0, 4.481, 6.558], [0.0, 8.039, 6.558], [0.0, 11.598, 6.558], [-2.516, 4.481, 6.558], [-2.516, 8.039, 6.558], [-2.516, 11.598, 6.558], [-2.516, 15.156, 6.558], [-7.548, 8.039, 6.558], [-7.548, 11.598, 6.558], [2.516, 8.039, 6.558], [2.516, 11.598, 6.558], [-1.258, 5.303, 6.558], [-1.258, 8.861, 6.558], [-1.258, 12.419, 6.558], [-6.29, 5.303, 6.558], [-6.29, 8.861, 6.558], [-6.29, 12.419, 6.558], [3.774, 8.861, 6.558], [-1.258, 1.745, 6.558], [-3.774, 5.303, 6.558], [-3.774, 8.861, 6.558], [-3.774, 12.419, 6.558], [-3.774, 15.977, 6.558], [-8.805, 8.861, 6.558], [1.258, 5.303, 6.558], [1.258, 8.861, 6.558], [1.258, 12.419, 6.558], [-1.258, 6.23, 7.852], [-1.258, 9.788, 7.852], [-1.258, 13.346, 7.852], [-6.29, 6.23, 7.852], [-6.29, 9.788, 7.852], [-6.29, 13.346, 7.852], [3.774, 9.788, 7.852], [-1.258, 2.672, 7.852], [-3.774, 6.23, 7.852], [-3.774, 9.788, 7.852], [-3.774, 13.346, 7.852], [-8.806, 6.23, 7.852], [1.258, 2.672, 7.852], [1.258, 6.23, 7.852], [1.258, 9.788, 7.852], [-3.774, 2.672, 7.852], [-2.516, 3.555, 7.852], [-2.516, 7.113, 7.852], [-2.516, 10.671, 7.852], [-2.516, 14.229, 7.852], [-7.548, 7.113, 7.852], [-7.548, 10.671, 7.852], [2.516, 7.113, 7.852], [2.516, 10.671, 7.852], [0.0, 14.229, 7.852], [-5.032, 7.113, 7.852], [-5.032, 10.671, 7.852], [-5.032, 14.229, 7.852], [-5.032, 17.787, 7.852], [0.0, 3.555, 7.852], [0.0, 7.113, 7.852], [0.0, 10.671, 7.852], [-5.032, 4.448, 9.108], [-5.032, 8.006, 9.108], [-5.032, 11.564, 9.108], [-5.032, 15.122, 9.108], [0.0, 0.89, 9.108], [0.0, 4.448, 9.108], [0.0, 8.006, 9.108], [0.0, 11.564, 9.108], [-2.516, 4.448, 9.108], [-2.516, 8.006, 9.108], [-2.516, 11.564, 9.108], [-2.516, 15.122, 9.108], [-7.548, 8.006, 9.108], [-7.548, 11.564, 9.108], [2.516, 8.006, 9.108], [2.516, 11.564, 9.108], [-3.774, 5.337, 9.108], [-3.774, 8.895, 9.108], [-3.774, 12.453, 9.108], [-3.774, 16.011, 9.108], [-8.806, 8.895, 9.108], [1.258, 5.337, 9.108], [1.258, 8.895, 9.108], [1.258, 12.453, 9.108], [-1.258, 5.337, 9.108], [-1.258, 8.895, 9.108], [-1.258, 12.453, 9.108], [-6.29, 5.337, 9.108], [-6.29, 8.895, 9.108], [-6.29, 12.453, 9.108], [3.774, 8.895, 9.108], [-1.258, 1.779, 9.108], [-1.254, 6.228, 10.361], [-1.263, 9.783, 10.359], [-1.257, 13.339, 10.369], [-6.287, 6.232, 10.374], [-6.288, 9.784, 10.365], [-6.297, 13.345, 10.362], [3.774, 9.789, 10.376], [-1.255, 2.672, 10.374], [-3.778, 6.231, 10.363], [-3.774, 9.783, 10.381], [-3.772, 13.348, 10.377], [-8.807, 6.229, 10.364], [1.253, 2.67, 10.368], [1.259, 6.224, 10.376], [1.26, 9.791, 10.374], [-3.78, 2.668, 10.362], [-2.521, 3.556, 10.363], [-2.52, 7.112, 10.371], [-2.517, 10.67, 10.376], [-2.511, 14.229, 10.362], [-7.55, 7.117, 10.364], [-7.552, 10.668, 10.374], [2.513, 7.12, 10.37], [2.521, 10.676, 10.361], [-0.002, 14.233, 10.375], [-5.028, 7.115, 10.366], [-5.031, 10.671, 10.362], [-5.035, 14.226, 10.377], [-5.033, 17.792, 10.382], [0.003, 3.553, 10.366], [0.006, 7.115, 10.363], [-0.003, 10.668, 10.374], [-5.025, 4.457, 11.653], [-5.033, 7.993, 11.633], [-5.04, 11.579, 11.612], [-5.034, 15.161, 11.664], [0.004, 0.895, 11.669], [-0.003, 4.431, 11.627], [-0.001, 8.03, 11.613], [-0.004, 11.554, 11.646], [-2.525, 4.472, 11.608], [-2.513, 7.999, 11.645], [-2.514, 11.551, 11.66], [-2.503, 15.128, 11.602], [-7.556, 8.028, 11.619], [-7.546, 11.554, 11.65], [2.51, 8.01, 11.64], [2.518, 11.582, 11.603], [-3.774, 5.353, 11.624], [-3.778, 8.892, 11.665], [-3.773, 12.413, 11.664], [-3.766, 15.993, 11.616], [-8.805, 8.907, 11.636], [1.248, 5.325, 11.657], [1.258, 8.907, 11.65], [1.257, 12.43, 11.614], [-1.252, 5.31, 11.607], [-1.263, 8.878, 11.599], [-1.254, 12.449, 11.639], [-6.293, 5.344, 11.648], [-6.282, 8.872, 11.618], [-6.303, 12.442, 11.6], [3.77, 8.906, 11.66], [-1.264, 1.788, 11.654], [-1.23, 6.211, 12.801], [-1.262, 9.751, 12.822], [-1.256, 13.382, 12.883], [-6.337, 6.278, 12.91], [-6.255, 9.775, 12.825], [-6.288, 13.36, 12.821], [3.757, 9.842, 12.899], [-1.302, 2.736, 12.902], [-3.766, 6.263, 12.894], [-3.807, 9.858, 12.931], [-3.796, 13.445, 12.786], [-8.78, 6.212, 12.822], [1.267, 2.708, 12.902], [1.222, 6.281, 12.892], [1.279, 9.845, 12.905], [-3.751, 2.66, 12.81], [-2.551, 3.576, 12.814], [-2.473, 7.053, 12.892], [-2.495, 10.62, 12.911], [-2.523, 14.214, 12.832], [-7.582, 7.126, 12.821], [-7.504, 10.616, 12.907], [2.51, 7.069, 12.871], [2.518, 10.701, 12.828], [0.036, 14.179, 12.895], [-5.042, 7.078, 12.901], [-5.057, 10.689, 12.817], [-5.015, 14.124, 12.777], [-5.004, 17.712, 12.921], [-0.01, 3.522, 12.9], [-0.028, 7.118, 12.81], [-0.026, 10.62, 12.909], [-1.303, 11.836, 14.557], [-2.557, 15.7, 14.532], [-7.487, 15.718, 14.572], [0.013, 19.299, 14.555], [-3.786, 18.941, 14.573], [2.504, 12.21, 14.568], [-1.189, 22.557, 14.535], [-5.032, 22.861, 14.577], [1.36, 10.051, 17.561], [1.234, 15.395, 14.547], [-5.71, 17.221, 17.354], [3.764, 18.929, 14.543], [-3.211, 21.185, 17.243], [-6.051, 20.704, 17.754], [-5.358, 14.137, 17.17], [-3.279, 24.451, 17.47], [1.045, 8.226, 20.241], [-0.213, 12.673, 20.241], [-4.616, 14.008, 20.241], [2.932, 15.786, 20.241], [-1.471, 17.121, 20.241], [-5.874, 18.455, 20.241], [1.674, 20.234, 20.241], [-2.729, 21.568, 20.241], [-0.842, 10.153, 21.854], [-2.1, 14.6, 21.854], [-6.503, 15.935, 21.854], [1.045, 17.714, 21.854], [-3.358, 19.048, 21.854], [2.303, 13.266, 21.854], [-0.213, 22.161, 21.854], [-4.616, 23.496, 21.854], [1.674, 10.746, 24.252], [0.416, 15.194, 24.252], [-3.987, 16.528, 24.252], [3.561, 18.307, 24.252], [-0.842, 19.641, 24.252], [-5.245, 20.975, 24.252], [-2.729, 12.08, 24.252], [-2.1, 24.089, 24.252], [1.045, 8.226, 25.865], [-0.213, 12.673, 25.865], [-4.616, 14.008, 25.865], [2.932, 15.786, 25.865], [-1.471, 17.121, 25.865], [-5.874, 18.455, 25.865], [1.674, 20.234, 25.865], [-2.729, 21.568, 25.865]]}, "work_of_adhesion_is_capped": "The calculated work to part is larger than the metal's own work of cohesion, so the work of adhesion is the latter. The work to part is the interface's, and a margin of under about 0.1 J/m² doesn't settle which would break first.", "notes_on_the_results": {"warnings": ["The first layer's atoms have moved sideways against one another by 1.1 Å in rms, so that layer has turned or rearranged under the rest of the film, and the results are for that structure. In PET-MAD this placing takes 1.77 J/m² to part, against a median of 1.63 for all 16.", "The ceramic's top, from which the height is taken, is at its highest C, and 0.22 Å above the bare face's. Of the atoms in its outer 1 Å, 26 of 32 C have risen by 0.10 to 0.22 Å. The rest have kept their heights within 0.1 Å.", "Relaxed from where they part, the two sides would give 2.23 J/m². The work to part is less, since a side lies lower when it's relaxed as it was first made.", "In every placing that PET-MAD tried, some atom left its layer, so this interface is not abrupt."]}, "run_times": ["search of a film's placings with PET-MAD (272 atoms): 465 s on 16 vCPUs (Intel Xeon).", "r²SCAN+rVV10 relaxation of a slab, 6 runs (48 to 272 atoms): 29 to 1,176 s each on 16 vCPUs (AMD EPYC, Intel Xeon).", "r²SCAN+rVV10 levels of a slab (272 atoms): 94 s on 16 vCPUs (AMD EPYC)."]}